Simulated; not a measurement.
{"formula": "ZnBeTe2", "space_group": "Pmn2_1", "property": "point defect", "of": {"defect": "Zn on Be's site"}, "method": {"name": "HSE06 supercell at one k-point, with the atoms held where r²SCAN+rVV10 left them after a search in PBEsol, and corrected for its size", "program": "VASP 6.6.1, with our DFT code for the band gap and the permittivities, and pydefect 0.10.1 for the correction"}, "notes": ["Charges from +2 to −2 were calculated, in a supercell of 48 atoms whose images lie 10.2 Å apart. There, at one mean-value k-point, away from Γ, VASP relaxed 15 defect structures with PBEsol, and then, with r²SCAN+rVV10, the best at each charge that the defect held. A relaxation stops, often at its first step in the second functional, once it is predicted to gain under 4 meV more in the first or 8 meV in the second, and that gain is counted. One that runs out of steps may have up to 50 meV left. The size correction (after Kumagai and Oba) uses a static permittivity of 9.2 to 9.4 by axis.", "An electron that might trap itself beside it wasn't sought. Only the nearest neighbours are listed, so longer bonds may be left out.", "The remaining notes are on the crystal's structure and ground state.", "The gap in r²SCAN+rVV10 is typically 20 to 30% too narrow, by our tests.", "With spin–orbit coupling a gap in r²SCAN+rVV10 is usually too narrow, so it needn't be nearer the real one than the gap without."], "caution": "Some of these results are doubtful; see the notes after them.", "values": {"host_band_gap_eV": 2.63, "stable_charges": [0], "transition_levels": []}, "structure": {"cell": {"a": 4.134, "b": 8.298, "c": 5.859}, "sites": [["Zn", "2a", 0, 0.1342, 0], ["Be", "2a", 0, 0.6169, 0.0014], ["Te", "2a", 0, 0.3887, 0.2672], ["Te", "2a", 0, 0.8625, 0.229]], "relaxed_in": "r²SCAN+rVV10", "starting_structure": "a calculated one from the Alexandria database"}, "ground_state": {"method": "r²SCAN+rVV10", "program": "our DFT code", "energy_above_hull_meV_per_atom": 13, "magnetic_order": "none"}, "notes_on_the_results": {"notes": ["VASP then ran HSE06 on one of the defect's structures and on the perfect cell, with the atoms held. Those are the states that were stable in r²SCAN or might become so, and the hybrid hasn't tested any other charge. The valence-band top is the perfect cell's highest level, moved by r²SCAN's step from its k-point to the true top, and the gap of 2.6 eV is HSE06's by our DFT code. These values leave out spin–orbit coupling, which narrows the ground state's gap by 0.25 eV.", "The defect is neutral at every Fermi level, with no level found in the gap. No positive state was found to be stable in the gap. No negative state was found to be stable in the gap.", "Counting from the valence-band top, the study from r²SCAN+rVV10's energies, in the same gap, has no level in the gap.", "At a charge of 0, it has 4 Te at 2.61 Å, where Be had 4 Te at 2.44 to 2.48 Å.", "HSE06 often makes so wide a gap too narrow, by a few tenths of an eV or, in the widest, by over 2 eV, so levels may lie further from one edge or both than is given, and one just inside the true gap may be missed."], "on_the_method": {"known_error": "This sort of defect wasn't checked systematically, but donors' levels deeper than 0.1 eV were 0.3 eV from measured ones on average, and anion vacancies' 0.5 eV."}}, "run_times": {"this_property": ["Our DFT code, r²SCAN single point, 2 runs (8 atoms): 7 s (48 k-points) and 15 s (210 k-points) on 4 vCPUs (AMD EPYC).", "Our DFT code, r²SCAN single point with band energies, 2 runs (8 atoms, 48 k-points): 13 s (bands at 18 k-points) and 26 s (bands at 87 k-points) on 4 vCPUs (AMD EPYC).", "Our DFT code, HSE06 single point with band energies (8 atoms, 64 k-points, bands at 1 k-point): 46 s on 16 vCPUs (Intel Xeon).", "Our DFT code, r²SCAN single point with band energies (8 atoms, 108 k-points, bands at 4 k-points): 11 s on 4 vCPUs (Intel Xeon).", "Our DFT code, r²SCAN DFPT Γ-point phonons, permittivity and Born charges with their ground state (8 atoms, 80 k-points, 350-point k-mesh for the density and further k-points of its own for the field's response): 74 s on 16 vCPUs (Intel Xeon).", "pydefect, finite-size charge corrections, 12 runs: 1 to 3 s each on 4 vCPUs (AMD EPYC), summing to 25 s.", "Its runs, timed or not, include those on the perfect crystal, and the semilocal search for the defect's structures."]}}